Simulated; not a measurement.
{"formula": "BaY2PtO5", "space_group": "P4/mbm", "property": "surface energy and band edges", "of": {"face": "(1 0 0)", "terminations": ["Y, with 2 O at 0.23 Å beneath it as cut", "Y, with 2 O at 0.23 Å beneath it as cut"]}, "method": {"name": "r²SCAN on a slab, with HSE06 for the band edges that are marked so", "program": "dft", "known_error": "In our tests on ten faces, ionisation energies were on average 0.4 eV off in HSE06 and 0.8 in r²SCAN, and up to 1.1 and 1.7 too low (MgO), and seven faces' affinities 0.3 and 0.4 eV off on average, and up to 0.9 and 1.2; the surface energy is untested."}, "notes": ["The band edges are the crystal's own, and leave out the face's states in the gap, which either side may hold.", "The cut breaks 15.6 Y–O (2.22 to 2.42 Å) and 10.4 Ba–O (2.96 Å) bonds per nm², for the two new faces together.", "The slab's two sides end in the same planes, but their atoms may lie differently, so its energy and stress are their means, and any pair of numbers has one for each.", "The slab is bare and stoichiometric. A learned potential (PET-OMat) chose its cut and starting positions, from which r²SCAN relaxed it, with its middle held. A reconstruction may have been missed.", "The remaining notes are on the crystal's structure and ground state.", "In our tests on compounds of Rh, Ir, Pd, Pt or Au with oxygen or a halogen, the gap in r²SCAN was typically 30 to 50% narrower than HSE06's, which may itself be too wide.", "With spin–orbit coupling a gap in r²SCAN is usually too narrow, so it needn't be nearer the real one than the gap without."], "caution": "Some of these results are doubtful; see the notes after them.", "structure": {"cell": {"a": 6.542, "c": 5.887}, "sites": [["Ba", "2a", 0, 0, 0], ["Y", "4h", 0.1743, 0.6743, 0.5], ["Pt", "2d", 0, 0.5, 0], ["O", "2b", 0, 0, 0.5], ["O", "8k", 0.3606, 0.8606, 0.2616]], "relaxed_in": "r²SCAN", "starting_structure": "a calculated one from the Alexandria database", "slab": {"atoms": 108, "thickness_A": 19.6, "surface_cell": {"a": 6.54, "b": 11.77, "gamma": 90.0}}}, "values": {"mean_surface_energy_J_per_m2": 1.59, "ionisation_energy_eV": [3.72, 2.93], "electron_affinity_eV": [0.6, -0.19], "ionisation_energy_hse06_eV": [4.39, 3.58], "electron_affinity_hse06_eV": [0.33, -0.48], "empty_surface_states_below_conduction_bottom_eV": 1.13, "mean_tensile_surface_stress_averaged_over_directions_N_per_m": 0.4, "outer_atoms_move_out_from_slab_middle_A": [{"Y": -0.29}, {"Y": -0.29}]}, "ground_state": {"method": "r²SCAN", "program": "dft", "energy_above_hull_meV_per_atom": 8, "magnetic_order": "none"}, "notes_on_the_results": {"notes": ["Relaxing doubles the face's cell.", "It moves Ba atoms by up to 1.4 Å, so the values are of a face that has rearranged, and may no longer end as it was cut.", "The lowest of the face's empty states lies only 0.95 eV under the lower of the two vacuum levels. If it's on that side, it may reach well outside the face.", "The surface stress isn't converged with thickness: a thinner slab gives 0.1 N/m.", "The values leave out spin–orbit coupling, which takes the crystal's gap from 3.11 to 2.92 eV, and can move both band edges."]}, "run_times": {"this_property": ["The learned potential PET-OMat, first guess at the structure, which DFT may not use (18 atoms): 7 s on 4 vCPUs (Intel Xeon).", "The learned potential PET-OMat, screening and relaxations of candidate slabs, 3 runs (at most 128 atoms): from 1.7 min (1 face) to 6.7 min (12 faces) on 16 vCPUs, summing to 11 min.", "r²SCAN relaxation in a fixed cell, 6 runs (6 k-points, cell with vacuum): from 52 s (54 atoms, 7 steps) to 4.3 min (108 atoms, 7 steps) on 16 vCPUs, summing to 13 min.", "r²SCAN single point, 8 runs (cell with vacuum): from 12 s (72 atoms, 4 k-points) to 2.5 min (108 atoms, 8 k-points) on 16 vCPUs, summing to 10 min.", "r²SCAN single point, 5 runs: from 24 s (18 atoms, 72 k-points) to 75 s (72 atoms, 2 k-points, cell with vacuum) on 4 vCPUs (Intel Xeon), summing to 4.2 min.", "r²SCAN single point with band energies, 3 runs (cell with vacuum): from 3.8 min (90 atoms, 12 k-points, bands at 16 k-points) to 4.6 min (108 atoms, 8 k-points, bands at 14 k-points) on 16 vCPUs (Intel Xeon), summing to 12 min.", "r²SCAN single point with band energies, 2 runs (18 atoms, 36 k-points, bands at 1 k-point): 12 to 13 s each on 4 vCPUs (Intel Xeon).", "HSE06 single point with band energies (18 atoms, 36 k-points, bands at 7 k-points): 19 s on 16 vCPUs (Intel Xeon).", "HSE06 single point, 3 runs (cell with vacuum): from 92 s (54 atoms, 4 k-points) to 3.6 min (72 atoms, 4 k-points) on 16 vCPUs (Intel Xeon), summing to 7.0 min.", "Together these used 15 vCPU-hours.", "These runs were for 3 cuts of its faces together."]}}